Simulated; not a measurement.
{"formula": "LiErP4O12", "space_group": "C2/c", "property": "refractive index and optical absorption", "method": {"name": "r²SCAN by independent particles, moved to HSE06's gap, without excitons, local fields, phonons or spin–orbit coupling", "program": "our DFT code"}, "notes": ["The 4f electrons of Er are held in the core, so every transition from or to them is missing, and the real crystal can absorb light below these onsets.", "The onsets share the error of HSE06's gap. In our tests on 19 crystals other than halides to which it gave over 6 eV, HSE06 missed the measured gap, mostly an edge of absorption, by 0.65 eV on average, and was usually too narrow.", "The remaining notes are on the crystal's structure and ground state.", "Er is calculated as trivalent, with its 4f electrons held in the core, so their moment and levels are left out. Its PAW file is pslibrary's, regenerated with an added f projector that was set by agreement with VASP.", "The gap in r²SCAN is usually too narrow, but the 4f levels that are left out, above all Pr's and Tb's, can really lie inside a wide gap, and make the real one narrower still."], "caution": "The crystal's structure or ground state is in some doubt; see the notes after the results.", "structure": {"cell": {"a": 16.163, "b": 7.006, "c": 9.51, "beta": 125.93}, "sites": [["Li", "4e", 0, 0.2075, 0.25], ["Er", "4e", 0, 0.7039, 0.25], ["P", "8f", 0.1368, 0.051, 0.6155], ["P", "8f", 0.1453, 0.352, 0.1933], ["O", "8f", 0.0645, 0.0023, 0.4265], ["O", "8f", 0.0687, 0.4198, 0.2215], ["O", "8f", 0.1122, 0.2156, 0.6838], ["O", "8f", 0.1274, 0.3831, 0.0229], ["O", "8f", 0.1554, 0.1274, 0.2341], ["O", "8f", 0.2454, 0.076, 0.6494]], "relaxed_in": "r²SCAN", "starting_structure": "a calculated one from the Materials Project"}, "values": {"refractive_index_at_long_wavelengths": 1.61, "electronic_permittivity": 2.58, "refractive_index_at_589_nm": 1.62, "refractive_index_at_589_nm_by_polarisation": {"along b": 1.61, "perpendicular to the bc plane": 1.61, "along c": 1.63}, "birefringence_at_long_wavelengths": 0.027, "birefringence_at_589_nm": 0.028, "abbe_number": 82, "onset_of_direct_absorption_at_1_per_μm_eV": 8.63, "onset_above_band_gap_eV": 0.54, "onset_of_direct_absorption_at_10_per_μm_eV": 9.16, "direct_absorption_at_589_nm_per_μm": 0, "efficiency_of_an_ideal_solar_cell_0.5_μm_thick_by_direct_absorption_percent": 0.0}, "ground_state": {"method": "r²SCAN", "program": "our DFT code", "energy_above_hull_meV_per_atom": 0, "magnetic_order_without_4f_moments": "none"}, "notes_on_the_results": {"notes": ["Every transition is moved up by 1.19 eV, which makes the least direct gap 8.11 eV, as in HSE06. The band gap in HSE06 is 8.09 eV, and without phonons nothing is absorbed between the two.", "The transition across r²SCAN's least direct gap, at Γ, is forbidden or nearly so: its Kane energy 2|p|²/m is under 0.01 eV. The first transition at that point whose mean Kane energy is 1 eV or more lies 0.50 eV higher.", "Direct absorption that is under 1 per μm, but can still matter in a thick piece, begins at the least direct gap of 8.11 eV.", "Some polarisation reaches 1 per μm at 8.60 eV, and at 8.74 eV all of them do, a spread of 0.14 eV. The first polarisation lies along b and the last nearly perpendicular to the ab plane, 90° apart.", "Up to 15 eV, the mean ε₂, smoothed, has a peak of 3.7 at 12.2 eV.", "The remaining notes are on the crystal's structure and ground state.", "Learned potentials relaxed some other structures of this formula and put them higher, and DFT didn't calculate them, so one may still be lower."], "on_the_method": {"known_error": "We have no test with 4f electrons held in the core, and in our tests on 54 other crystals with direct gaps over 1.2 eV, it missed the refractive index measured below the gap by 3% on average."}}, "run_times": {"this_property": ["Our DFT code, HSE06 single point with band energies (36 atoms, 16 k-points, bands at 4 k-points): 2.7 min on 16 vCPUs (AMD EPYC).", "Our DFT code, r²SCAN single point with independent-particle optics, 2 runs (36 atoms, 45 k-points): 21 s (1 k-point for the optics, 85 empty bands) and 4.2 min (121 empty bands) on 16 vCPUs (AMD EPYC).", "Together these used 1.9 vCPU-hours."]}}